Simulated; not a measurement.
{"property": "core-level binding energies and their shifts (XPS)", "surface": "hydroxylated monoclinic HfO₂(001), with 7.6 bridging OH per nm²", "species": "Zr(NMe2)4 (tetrakis(dimethylamido)zirconium), after a reaction on the surface. It has become C8H26N4Zr (with H2 from the slab, bonded to the surface's O). Within the slab 1 Hf–O and 2 O–H bonds opened.", "structure_from": "r²SCAN+rVV10 in our DFT code relaxed it, after a search with a learned potential. That search was for the whole adsorbate and met this product on the way, so other products may lie lower, and the barrier to it wasn't calculated. In that functional it lies at -3.03 eV from the clean slab and the free adsorbate.", "series": ["Core levels of the products of the adsorption of compounds of Zr on hydroxylated monoclinic HfO₂(001), with 7.6 bridging OH per nm², changing the ligands", "Core levels of the products of the adsorption of the compounds M(NMe2)4 on hydroxylated monoclinic HfO₂(001), with 7.6 bridging OH per nm², changing the central atom M", "Core levels of the products of the adsorption of Zr(NMe2)4 on hydroxylated HfO₂, changing its form and face", "Core levels of the products of the adsorption of Zr(NMe2)4 on monoclinic HfO₂(001), changing how the surface is ended"], "slab": "The slab was cut from the bulk crystal, with 4 trilayers, of which the lowest is held. Water was split on it, at places that were sought with the learned potential PET-MAD and ranked in r²SCAN+rVV10. Its back has the same ending, which is held too. Here its cell has 40 H, 72 O, 32 Hf, Zr, 8 C and 4 N in all, on 1.06 nm², which makes 0.95 of the added species per nm².", "definition": "A binding energy is the energy that takes one electron out of that atom's core shell, with the other electrons relaxed and the nuclei held, as in the main line of an X-ray photoelectron spectrum (XPS). It counts from the clean face's vacuum level, with the substrate's own lines held where they are on the clean face, as spectra are aligned in practice. A measured spectrum counts from the sample's Fermi level, and so lies several eV lower, so it's the distances between the lines here, the substrate's included, that compare with one. A shift is this line less the other, so that a positive one is a higher binding energy. Its initial-state part is the change in the depth of the shell's Kohn–Sham level without a hole, and its final-state part is the rest, which is negative where the hole is better screened. Satellites, multiplets and vibrations are left out.", "method": "Plane-wave PAW DFT in VASP 6.6.1, in r²SCAN, HSE06 and PBEsol, all on that one structure, with a cutoff of 450 eV, real-space projectors, Gaussian smearing of 0.05 eV, the Γ point, and the Coulomb kernel cut off across the vacuum. The PAW files are H, O, Hf_sv_GW, Zr_sv, C and N_GW. Each energy is the difference of two self-consistent total energies, with and without the hole (ΔSCF). The hole is spherical and has no spin, and the rest of the core is frozen. The runs have no spin. The electron leaves the slab. Our own classical correction turns the thin slab, with a hole in every cell, into a thick solid with one hole. It treats the hole as a charge in a layered dielectric (after Komsa and Pasquarello, Phys. Rev. Lett. 110, 095505, 2013), whose permittivity is the slab's own answer to a field in r²SCAN. With a hole the bands' fillings are held, with few or no empty bands, so VASP's warnings of too few bands and of their order are expected. The energy is minimised until a step gains under 3 meV, or for at most 16 steps (twice, if those still gain over 30), in PBEsol from the ground state's orbitals, and then in each other functional from the last one's. That aims at the state which grows out of the ground state, though where the hole pulls an empty level down, electrons can drift into it. Charges are Bader's, from critic2, and count the hole's own. They're only a rough guide to a shift, since a hole makes its atom's basin swell, and the border between two atoms of one element moves easily. So a species' gain of Bader electrons overstates what the hole draws from the slab, most of all where its atom is bonded to the surface. A bond here is a distance within about 0.4 Å of the sum of two covalent radii.", "scale": "The calculation gives only differences, so each functional is made to match one measured line of each element, which no shift depends on: Zr 3d5/2 at 178.8 eV from the Fermi level in zirconium (as given by the X-Ray Data Booklet), with HSE06 made to match r²SCAN on ZrCl4 gas instead; N 1s at 405.52 eV in NH3 gas (as given by Jana and Herbert, 2023); C 1s at 290.84 eV in CH4 gas (as given by Wang and Chong, 2025); O 1s at 539.9 eV in H2O gas (as given by Ozaki et al., 2016); Hf 4f7/2 at 14.2 eV from the Fermi level in hafnium (as given by the X-Ray Data Booklet), with HSE06 made to match r²SCAN on HfCl4 gas instead. ", "known_errors": "Our lab check was on OH, water and small molecules on oxides, half of them on TiO₂. r²SCAN missed 14 measured shifts between two lines of one element in one sample by 0.30 eV on average, or 11% of their mean size (HSE06 by 0.31 eV and PBEsol by 0.29 eV), and by 1.1 at most, and had the right sign in 14 of the 14 of 0.2 eV or more. It missed 4 distances between lines of unlike elements by 0.34 eV on average, or 0.16% (HSE06 by 0.26 eV and PBEsol by 0.53 eV), and by 0.5 at most. That met our own marks. It had no case like this one, with such a species on this sort of substrate, so these values' errors may be larger. A transition metal's own line in a compound is less sure: r²SCAN missed 6 measured shifts of Ti, Cr, Fe and Co between gases by 0.45 eV on average, or 18% (HSE06 by 0.30 eV). The scale of Zr and Hf is set in a metallic crystal, and carries over to other materials less well. On such scales r²SCAN's binding energies of gases were off from measurements by -0.1 to +0.1 eV for Sn, -1.2 to -0.3 eV for Ti, -1.1 to -0.3 eV for Cr, +0.3 to +0.4 eV for Fe and +0.2 to +0.9 eV for Co (at most 0.3%), and no other element was tested. A distance between such a line and another element's has that error too, and shifts between like compounds should be surer. On the molecules by which we chose the PAW files, r²SCAN's shifts differed on average from those of all-electron PySCF, whose whole core relaxes, by 0.05 eV for Zr (2%; 4 molecules; 0.05 eV in the final-state part alone), 0.04 eV for N (1%; 8 molecules; 0.02 eV in the final-state part alone), 0.05 eV for C (1%; 10 molecules; 0.03 eV in the final-state part alone), 0.03 eV for O (2%; 8 molecules; 0.05 eV in the final-state part alone) and 0.04 eV for Hf (2%; 3 molecules; 0.25 eV in the final-state part alone). In tests on a few insulators and semiconductors, a line moved by 0.03 eV on average and 0.16 at most with the holes twice as far apart, at the same coverage (21 holes, in PBEsol); by 0.03 eV on average and 0.10 at most with a thicker slab (9 holes, in PBEsol); by 0.01 eV on average and 0.08 at most with a finer k-mesh (15 holes, in PBEsol); by 0.03 eV on average and 0.13 at most with a cutoff of 600 eV and exact projectors (9 holes, in r²SCAN). Between our thin slabs of one compound, the distance of the substrate's own lines from each other varies by up to about 0.4 eV (0.7 in SrTiO₃). No shift of a surface species from a free molecule was checked against measurements, and such a one also has the error of the face's vacuum level. The lines are for this coverage, and include the field of the species in the other cells. In three PBEsol tests outside metals, a quarter of the coverage moved a line by 0.14 to 0.37 eV, or 14 to 27% of the species' change to the vacuum level. A line also depends on its structure: bonds 0.02 Å shorter moved one molecule's Hf 4f by 0.22 eV.", "substrate": {"about": "Its own lines are of a hole on one atom near the clean slab's middle, which is only 5 Å under its outermost atoms, moved by their initial-state shifts to the mean of that element's atoms there.", "binding_energy_eV": {"Hf 4f7/2": {"r²SCAN": 21.39, "HSE06": 21.39, "PBEsol": 21.0}, "O 1s": {"r²SCAN": 535.3, "HSE06": 535.31, "PBEsol": 535.4}}, "standard_deviation_of_those_atoms'_levels_in_r²SCAN_eV": {"Hf": 0.03, "O": 0.16}, "electronic_permittivity_in_the_slab's_middle_in_r²SCAN": 4.3, "change_of_the_vacuum_level_from_the_clean_face's_in_r²SCAN_eV": -1.3}, "lines": [{"line": "Zr 3d5/2", "atom": "Zr1", "which_is": "Zr in C8H26N4Zr, bonded to 4 N, and to 2 O of the surface", "atoms_like_it_with_itself": 1, "bond_lengths_ang": {"N": [2.05, 2.08, 2.39, 2.45], "surface O": [2.1, 2.26]}, "height_over_the_clean_face's_outermost_heavy_atom_ang": 1.8, "binding_energy_eV": {"r²SCAN": 186.44, "HSE06": 186.5, "PBEsol": 186.04}, "shifts": [{"from": "free Zr(NMe2)4's Zr bonded to 4 N", "eV": {"r²SCAN": 1.22, "HSE06": 1.28, "PBEsol": 1.11}, "initial-state_part_in_r²SCAN_eV": 2.09, "final-state_part_in_r²SCAN_eV": -0.87}], "in_r²SCAN": {"bader_charge_without_and_with_the_hole_e": [2.48, 2.42], "species'_gain_of_bader_electrons_with_the_hole": 0.29, "correction_for_the_hole's_images_already_included_eV": 3.61}}, {"line": "N 1s", "atom": "N2", "which_is": "N in C8H26N4Zr, bonded to H, 2 C and Zr", "atoms_like_it_with_itself": 2, "bond_lengths_ang": {"H": [1.04], "C": [1.47, 1.47], "Zr": [2.39]}, "hydrogen_bonds": ["donated to O, 1.75 Å from the H"], "height_over_the_clean_face's_outermost_heavy_atom_ang": 2.0, "binding_energy_eV": {"r²SCAN": 404.53, "HSE06": 404.66, "PBEsol": 404.55}, "shifts": [{"from": "free Zr(NMe2)4's N bonded to 2 C and Zr", "eV": {"r²SCAN": 1.69, "HSE06": 1.78, "PBEsol": 1.54}, "initial-state_part_in_r²SCAN_eV": 2.13, "final-state_part_in_r²SCAN_eV": -0.44}], "in_r²SCAN": {"bader_charge_without_and_with_the_hole_e": [-1.23, -1.23], "species'_gain_of_bader_electrons_with_the_hole": 0.14, "range_of_the_like_atoms'_initial-state_shifts_from_this_one_eV": [0.0, 0.27], "correction_for_the_hole's_images_already_included_eV": 3.57}}, {"line": "C 1s", "atom": "C3", "which_is": "C in C8H26N4Zr, bonded to 3 H and N", "atoms_like_it_with_itself": 8, "bond_lengths_ang": {"H": [1.09, 1.09, 1.1], "N": [1.47]}, "height_over_the_clean_face's_outermost_heavy_atom_ang": 3.1, "binding_energy_eV": {"r²SCAN": 291.28, "HSE06": 291.34, "PBEsol": 291.17}, "shifts": [{"from": "free Zr(NMe2)4's C bonded to 3 H and N (the mean of 8 such atoms, at 290.89 eV in r²SCAN, which lie from 290.81 to 290.98)", "eV": {"r²SCAN": 0.39, "HSE06": 0.42, "PBEsol": 0.31}, "initial-state_part_in_r²SCAN_eV": 1.18, "final-state_part_in_r²SCAN_eV": -0.79}], "in_r²SCAN": {"bader_charge_without_and_with_the_hole_e": [0.34, -0.79], "species'_gain_of_bader_electrons_with_the_hole": 0.12, "range_of_the_like_atoms'_initial-state_shifts_from_this_one_eV": [-0.18, 0.23], "correction_for_the_hole's_images_already_included_eV": 3.7}}, {"line": "N 1s", "atom": "N4", "which_is": "N in C8H26N4Zr, bonded to 2 C and Zr", "atoms_like_it_with_itself": 2, "bond_lengths_ang": {"C": [1.44, 1.45], "Zr": [2.08]}, "height_over_the_clean_face's_outermost_heavy_atom_ang": 2.8, "binding_energy_eV": {"r²SCAN": 403.07, "HSE06": 403.12, "PBEsol": 403.18}, "shifts": [{"from": "free Zr(NMe2)4's N bonded to 2 C and Zr", "eV": {"r²SCAN": 0.22, "HSE06": 0.24, "PBEsol": 0.16}, "initial-state_part_in_r²SCAN_eV": 1.14, "final-state_part_in_r²SCAN_eV": -0.92}], "in_r²SCAN": {"bader_charge_without_and_with_the_hole_e": [-1.29, -1.21], "species'_gain_of_bader_electrons_with_the_hole": 0.16, "range_of_the_like_atoms'_initial-state_shifts_from_this_one_eV": [0.0, 0.1], "correction_for_the_hole's_images_already_included_eV": 3.66}}, {"line": "O 1s", "atom": "O5", "which_is": "surface O bonded to 2 Hf, and to Zr of the species", "atoms_like_it_with_itself": 1, "bond_lengths_ang": {"Hf": [2.05, 2.14], "species Zr": [2.1]}, "height_over_the_clean_face's_outermost_heavy_atom_ang": -0.1, "binding_energy_eV": {"r²SCAN": 535.36, "HSE06": 535.4, "PBEsol": 535.46}, "shifts": [{"from": "the substrate's own line", "eV": {"r²SCAN": 0.06, "HSE06": 0.09, "PBEsol": 0.05}, "initial-state_part_in_r²SCAN_eV": 0.08, "final-state_part_in_r²SCAN_eV": -0.02}], "in_r²SCAN": {"bader_charge_without_and_with_the_hole_e": [-1.29, -0.79], "correction_for_the_hole's_images_already_included_eV": 3.38}}, {"line": "Hf 4f7/2", "atom": "Hf6", "which_is": "surface Hf bonded to 6 O", "atoms_like_it_with_itself": 1, "bond_lengths_ang": {"O": [1.99, 2.0, 2.02, 2.17, 2.19, 2.38]}, "height_over_the_clean_face's_outermost_heavy_atom_ang": -1.5, "binding_energy_eV": {"r²SCAN": 21.06, "HSE06": 21.07, "PBEsol": 20.69}, "shifts": [{"from": "the substrate's own line", "eV": {"r²SCAN": -0.33, "HSE06": -0.32, "PBEsol": -0.31}, "initial-state_part_in_r²SCAN_eV": -0.43, "final-state_part_in_r²SCAN_eV": 0.1}], "in_r²SCAN": {"bader_charge_without_and_with_the_hole_e": [2.59, 2.73], "correction_for_the_hole's_images_already_included_eV": 3.24}}, {"line": "O 1s", "atom": "O7", "which_is": "surface O bonded to 2 Hf", "atoms_like_it_with_itself": 1, "bond_lengths_ang": {"Hf": [2.0, 2.04]}, "hydrogen_bonds": ["accepted from N, 1.75 Å from the H"], "height_over_the_clean_face's_outermost_heavy_atom_ang": -0.1, "binding_energy_eV": {"r²SCAN": 534.17, "HSE06": 534.15, "PBEsol": 534.34}, "shifts": [{"from": "the substrate's own line", "eV": {"r²SCAN": -1.14, "HSE06": -1.16, "PBEsol": -1.07}, "initial-state_part_in_r²SCAN_eV": -1.12, "final-state_part_in_r²SCAN_eV": -0.02}], "in_r²SCAN": {"bader_charge_without_and_with_the_hole_e": [-1.27, -0.77], "correction_for_the_hole's_images_already_included_eV": 3.3}}, {"line": "O 1s", "atom": "O8", "which_is": "surface O bonded to 2 Hf", "atoms_like_it_with_itself": 1, "bond_lengths_ang": {"Hf": [1.99, 2.06]}, "hydrogen_bonds": ["accepted from N, 1.82 Å from the H"], "height_over_the_clean_face's_outermost_heavy_atom_ang": -0.6, "binding_energy_eV": {"r²SCAN": 534.52, "HSE06": 534.5, "PBEsol": 534.64}, "shifts": [{"from": "the substrate's own line", "eV": {"r²SCAN": -0.78, "HSE06": -0.81, "PBEsol": -0.77}, "initial-state_part_in_r²SCAN_eV": -0.69, "final-state_part_in_r²SCAN_eV": -0.09}], "in_r²SCAN": {"bader_charge_without_and_with_the_hole_e": [-1.3, -0.78], "correction_for_the_hole's_images_already_included_eV": 3.29}}, {"line": "O 1s", "atom": "O9", "which_is": "surface O bonded to H and Hf, and to Zr of the species", "atoms_like_it_with_itself": 1, "bond_lengths_ang": {"H": [0.97], "Hf": [2.11], "species Zr": [2.26]}, "height_over_the_clean_face's_outermost_heavy_atom_ang": 0.4, "binding_energy_eV": {"r²SCAN": 536.72, "HSE06": 536.74, "PBEsol": 536.68}, "shifts": [{"from": "the substrate's own line", "eV": {"r²SCAN": 1.42, "HSE06": 1.43, "PBEsol": 1.28}, "initial-state_part_in_r²SCAN_eV": 0.67, "final-state_part_in_r²SCAN_eV": 0.75}], "in_r²SCAN": {"bader_charge_without_and_with_the_hole_e": [-1.35, -0.85], "correction_for_the_hole's_images_already_included_eV": 3.41}}], "agreement_of_the_functionals": {"shifts_whose_sign_they_agree_on": 8, "shifts_whose_sign_they_disagree_on": 0, "other_shifts_within_0.1_eV_of_zero_in_one_or_more": 1, "their_mean_span": "0.10 eV, or 13% of the shifts' mean size"}, "clean_face's_top_atoms'_binding_energies_in_r²SCAN_eV": ["O bonded to H and 2 Hf, 0.0 Å deep: 536.45", "Hf bonded to 6 O, 1.2 Å deep: 21.38", "Hf bonded to 7 O, 1.5 Å deep: 21.54", "O bonded to 2 Hf, 0.3 Å deep: 534.67", "O bonded to 3 Hf, 1.7 Å deep: 535.20", "O bonded to 4 Hf, 2.8 Å deep: 535.68", "O bonded to H and 2 Hf, 0.7 Å deep: 536.60"], "structure": {"about": "In Å, with z along the outward normal. The atoms with lines are numbered, and the rest of the species and the slab's nearest atoms follow.", "cell_ang": [[10.179, 0.0, 0.0], [0.0, 10.368, 0.0], [0.0, 0.0, 27.0]], "atoms": ["Zr1 0.00 0.00 0.00", "N2 1.43 1.91 0.15", "C3 1.27 2.79 1.31", "N4 -1.44 1.16 0.95", "O5 0.10 0.74 -1.97", "Hf6 -0.83 7.42 -3.31", "O7 0.39 3.41 -1.95", "O8 -1.92 8.86 -2.47", "O9 0.78 -1.55 -1.44", "H -1.79 -1.92 -0.70", "H 1.12 2.46 -0.68", "C -1.71 1.53 2.32", "C -2.47 1.69 0.08", "H -1.83 2.63 2.41", "H -2.64 1.08 2.70", "H -0.89 1.24 2.98", "H -3.48 1.37 0.38", "H -2.32 1.35 -0.95", "H -2.46 2.79 0.06", "C 2.84 1.57 -0.02", "H 3.22 1.08 0.88", "H 2.98 0.86 -0.85", "H 3.45 2.45 -0.25", "H 0.26 3.19 1.32", "H 1.98 3.62 1.28", "H 1.44 2.22 2.24", "C 0.84 -1.02 2.66", "N 1.31 -0.91 1.30", "C 2.58 -1.56 1.12", "H -0.21 -0.69 2.75", "H 1.43 -0.41 3.36", "H 0.88 -2.06 3.02", "H 2.95 -1.45 0.10", "H 3.35 -1.16 1.79", "H 2.51 -2.64 1.33", "C -2.85 -1.58 1.00", "N -1.58 -1.85 0.31", "C -1.03 -3.13 0.77", "H -3.38 -0.76 0.52", "H -3.51 -2.46 0.99", "H -2.65 -1.31 2.04", "H -0.13 -3.38 0.21", "H -0.80 -3.07 1.83", "H -1.75 -3.95 0.62", "H 1.14 -2.43 -1.27", "H -1.34 4.20 -1.89", "Hf 1.32 4.84 -3.00", "O 0.19 6.22 -2.07", "O -2.44 6.25 -3.64", "Hf -0.64 2.26 -3.28", "Hf 1.43 -0.37 -3.07", "Hf -3.59 9.92 -3.04", "H 6.16 2.59 -1.45", "O -1.52 8.10 -5.24", "O 0.80 8.52 -4.29", "H 3.91 -0.67 -2.24", "O 0.34 5.84 -4.65", "O -2.02 3.75 -2.41", "H -4.04 7.70 -1.45", "O 0.86 3.35 -4.44", "O -5.02 11.02 -2.15", "O -2.40 11.51 -3.56", "O 0.35 0.69 -4.60", "O 3.19 3.83 -2.59", "O 3.26 -1.32 -2.61", "O 5.55 3.24 -1.82", "O 2.64 1.18 -3.56", "O -4.56 8.43 -1.80"]}, "run_times": ["the ground state of a slab in VASP, in PBEsol and then r²SCAN and then HSE06, with its answer to a field (157 atoms): 2,053 s on 16 vCPUs (Intel Xeon).", "a core hole of a slab in VASP, in PBEsol and then r²SCAN and then HSE06, 9 runs (157 atoms): 1,510 to 2,667 s each on 16 vCPUs (AMD EPYC, Intel Xeon)."]}